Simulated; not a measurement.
{"formula": "La2ZrAu3Al4", "space_group": "P-4m2", "property": "electric field gradients and quadrupole couplings", "method": {"name": "r²SCAN", "program": "dft", "known_error": "These runs use's own PAW data, which differ from the ground state's."}, "notes": ["The gradients are for atoms at rest. Vzz is the tensor's principal value of largest size. A coupling is the size of eQVzz/h, for the isotope's tabulated quadrupole moment Q (Stone, IAEA, INDC(NDS)-0833, 2021). A site's number counts its element's sites in the structure's order.", "Spin–orbit coupling is left out, which can move the gradients at and beside Au. In our tests it moved some heavy elements' by next to nothing, and Bi's in Bi₂Se₃ by over half.", "At La, Zr, Al1, Al2 and Al3, a coarser mesh of k-points may change the gradient by up to a quarter, or by 0.04 × 10²¹ V/m² where it is small."], "caution": "Some of these results are doubtful; see the notes after them.", "values": {"sites": {"La": {"Vzz_1e21_V_per_m2": -8.07, "asymmetry": 0.97, "isotope": "139La", "quadrupole_coupling_size_MHz": 40.2, "highest_NQR_line_MHz": 7.73}, "Zr": {"Vzz_1e21_V_per_m2": -1.59, "asymmetry": 0.0, "isotope": "91Zr", "quadrupole_coupling_size_MHz": 6.77, "highest_NQR_line_MHz": 2.03}, "Au1": {"Vzz_1e21_V_per_m2": 11.0, "asymmetry": 0.0, "Vzz_axis": "along c", "isotope": "197Au", "quadrupole_coupling_size_MHz": 145, "highest_NQR_line_MHz": 72.5}, "Au2": {"Vzz_1e21_V_per_m2": -2.58, "asymmetry": 0.23, "Vzz_axis": "at right angles to c", "isotope": "197Au", "quadrupole_coupling_size_MHz": 34.1, "highest_NQR_line_MHz": 17.2}, "Al1": {"Vzz_1e21_V_per_m2": -0.85, "asymmetry": 0.0, "isotope": "27Al", "quadrupole_coupling_size_MHz": 3.0, "highest_NQR_line_MHz": 0.901}, "Al2": {"Vzz_1e21_V_per_m2": -0.83, "asymmetry": 0.0, "isotope": "27Al", "quadrupole_coupling_size_MHz": 2.95, "highest_NQR_line_MHz": 0.884}, "Al3": {"Vzz_1e21_V_per_m2": 2.8, "asymmetry": 0.99, "isotope": "27Al", "quadrupole_coupling_size_MHz": 9.93, "highest_NQR_line_MHz": 2.63}}}, "structure": {"cell": {"a": 4.374, "c": 11.315}, "sites": [["La", "2g", 0, 0.5, 0.2559], ["Zr", "1a", 0, 0, 0], ["Au", "1b", 0.5, 0.5, 0], ["Au", "2g", 0, 0.5, 0.6235], ["Al", "1c", 0.5, 0.5, 0.5], ["Al", "1d", 0, 0, 0.5], ["Al", "2g", 0, 0.5, 0.8486]], "relaxed_in": "r²SCAN", "starting_structure": "a calculated one from the Alexandria database"}, "ground_state": {"method": "r²SCAN", "program": "dft", "energy_above_hull_meV_per_atom": 79, "magnetic_order": "none"}, "notes_on_the_results": {"notes": ["By Löwdin's projections in the DFT code, Au1's d orbitals hold 9.51 electrons, and dxy + dx²−y² − (dxz + dyz)/2 − dz² is −0.01, with z along the axis of Vzz; Au2's d orbitals hold 9.53 electrons, and dxy + dx²−y² − (dxz + dyz)/2 − dz² is +0.01, with z along the axis of Vzz. These counts move charge from anions to cations, so they compare only between sites with like neighbours, and to about 0.03 electron. A positive imbalance makes Vzz more positive, but uneven p orbitals, which aren't counted, often outweigh it.", "The gradient at Au1 and Au2 is less sure than the known error says. Those of linear gold(I) were 11 to 38% too small, and those of square-planar gold(III) up to 1.9 mm/s off, most of all where the measured one is near zero.", "Where the asymmetry is near 1, Vzz's sign and axis say little."]}, "run_times": {"this_property": ["r²SCAN single point with electric field gradients (10 atoms, 1,690 k-points): 60 s on 4 vCPUs (AMD EPYC).", "r²SCAN single point with electric field gradients on a coarser k-mesh as a check (10 atoms, 864 k-points): 98 s on 4 vCPUs (Intel Xeon).", "r²SCAN single point (10 atoms, 384 k-points): 27 s on 4 vCPUs (AMD EPYC).", "Together these used 12 vCPU-minutes."]}}